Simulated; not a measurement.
{"formula": "La4RhPTe2", "space_group": "P2/m", "property": "Bader charges", "method": {"name": "r²SCAN+rVV10, with Bader's analysis of the density", "program": "our DFT code", "known_error": "In our tests on over 100 crystals, our DFT code's and VASP's mean charges of an element differed by 0.01 e in the median, and by about 0.3 e at most, in perchlorates, where our DFT code's match a calculation with all the electrons."}, "notes": ["A Bader charge is not an oxidation state: in a salt it's usually smaller, and in an alloy it also counts how the atoms share the space.", "Our own script averages the atoms' charges, and gives any maximum of the density on a bond between two like atoms of a non-metal or metalloid to those atoms.", "Electrons between the atoms, as in an electride, count as an atom's unless the density has a maximum there.", "The values leave out spin–orbit coupling."], "structure": {"cell": {"a": 7.534, "b": 4.334, "c": 7.827, "beta": 107.56}, "sites": [["La", "2m", 0.2501, 0, 0.7902], ["La", "2n", 0.2399, 0.5, 0.2171], ["Rh", "1a", 0, 0, 0], ["P", "1e", 0.5, 0.5, 0], ["Te", "1f", 0, 0.5, 0.5], ["Te", "1g", 0.5, 0, 0.5]], "relaxed_in": "r²SCAN+rVV10", "starting_structure": "a calculated one from the Alexandria database"}, "values": {"mean_charges_e": {"La": 1.55, "Rh": -1.8, "P": -1.81, "Te": -1.3}, "mean_basin_volumes_Å3": {"La": 23.5, "Rh": 33.1, "P": 32.8, "Te": 42.0}}, "ground_state": {"method": "r²SCAN+rVV10", "program": "our DFT code", "energy_above_hull_meV_per_atom": 64, "magnetic_order": "none"}, "run_times": {"this_property": ["Our DFT code, r²SCAN+rVV10 single point with Bader charges (8 atoms, 384 k-points): 21 s on 16 vCPUs (AMD EPYC)."]}}